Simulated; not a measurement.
{"series": "Loss of NEtMe from MO(NEtMe)3 as a radical, in the gas", "what_changes": "the central atom, M", "about": "These values are gathered from the members' own records, and the series may have further members that aren't given here. A pair of members is compared in the methods that have both. The methods disagree on it if two put it in opposite orders, each by more than any stated margin, and it's otherwise too close to tell if one is within that margin. Signs are counted likewise. A percentage is null where the mean size is within the margin. Agreement between methods doesn't show that they're right.", "quantities": [{"quantity": "the reaction's enthalpy at 298 K, in kJ/mol", "methods_and_checks": ["Single points, in Gaussian bases, on PBE0-D3(BJ) structures, with shared vibrational and spin–orbit terms. CCSD(T) is in a triple-zeta basis, with MP2's correction to quadruple zeta. A member may never have been made. The check that follows covers only the members that are marked as within it. On 30 measured transition metals' bond enthalpies (nearly all to F, Cl or methyl, and none of them to Zr or Hf), ωB97M-V is off by a mean of 18 kJ/mol (4.8%), and passes the marks that were set beforehand."], "members": [{"member": "VO(NEtMe)3", "note": "ωB97M-V's reaction energy is 41 kJ/mol below CCSD(T)'s 317 (both electronic), so the main value is unsure.", "ωB97M-V": 263.9, "PBE0-D3(BJ)": 268.2, "r²SCAN-D4": 285.0, "ωB97M(2)": 312.6, "CCSD(T)": 304.8}, {"member": "NbO(NEtMe)3", "ωB97M-V": 346.3, "PBE0-D3(BJ)": 338.7, "r²SCAN-D4": 327.5, "ωB97M(2)": 355.1, "CCSD(T)": 354.2}, {"member": "TaO(NEtMe)3", "ωB97M-V": 380.1, "PBE0-D3(BJ)": 368.9, "r²SCAN-D4": 355.1, "ωB97M(2)": 388.1, "CCSD(T)": 385.4}], "agreement": {"margin": 4.0, "all methods": {"on_each_member's_sign": {"agree": 3, "disagree": 0}, "on_each_pair's_order": {"agree": 3, "disagree": 0}}, "PBE0-D3(BJ) against ωB97M-V": {"on_each_member's_sign": {"agree": 3, "disagree": 0}, "on_each_pair's_order": {"agree": 3, "disagree": 0}, "mean_difference": -4.83, "mean_absolute_difference_as_percent_of_the_mean_size": 2.3, "mean_absolute_difference_in_changes_between_members_as_percent_of_their_mean_size": 13.3}, "r²SCAN-D4 against ωB97M-V": {"on_each_member's_sign": {"agree": 3, "disagree": 0}, "on_each_pair's_order": {"agree": 3, "disagree": 0}, "mean_difference": -7.57, "mean_absolute_difference_as_percent_of_the_mean_size": 6.6, "mean_absolute_difference_in_changes_between_members_as_percent_of_their_mean_size": 39.7}, "ωB97M(2) against ωB97M-V": {"on_each_member's_sign": {"agree": 3, "disagree": 0}, "on_each_pair's_order": {"agree": 3, "disagree": 0}, "mean_difference": 21.8, "mean_absolute_difference_as_percent_of_the_mean_size": 6.6, "mean_absolute_difference_in_changes_between_members_as_percent_of_their_mean_size": 35.0}, "CCSD(T) against ωB97M-V": {"on_each_member's_sign": {"agree": 3, "disagree": 0}, "on_each_pair's_order": {"agree": 3, "disagree": 0}, "mean_difference": 18.0, "mean_absolute_difference_as_percent_of_the_mean_size": 5.5, "mean_absolute_difference_in_changes_between_members_as_percent_of_their_mean_size": 30.6}}}, {"quantity": "the length of the bond that breaks, in Å", "methods_and_checks": ["Relaxed in PBE0-D3(BJ), in the DFT code. On 33 measured gas-phase bond lengths, PBE0-D3(BJ) is off by a mean of 0.009 Å (0.5%), and passes the marks that were set beforehand."], "members": [{"member": "VO(NEtMe)3", "PBE0-D3(BJ)": 1.847}, {"member": "NbO(NEtMe)3", "PBE0-D3(BJ)": 1.992}, {"member": "TaO(NEtMe)3", "PBE0-D3(BJ)": 1.987}]}]}